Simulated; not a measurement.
{"film": "RhAl", "face": "RhAl(110)", "precursor": "Rh(acac)(CO)2", "co_reactants": ["Al(CH3)3", "H2"], "abbreviations": {"Hacac": "acetylacetone (enol), C5H8O2", "acac": "acetylacetonate, C5H7O2"}, "about": "A calculated cycle of thermal atomic layer deposition (ALD), in growth on one face of the film itself, so it says nothing of nucleation on another material. Its values are calculated, and use a measurement only where they say so. The precursor and the process may never have been tried, and volatility wasn't calculated. * marks an adsorbed species, (g) a gas and (s) a solid. Formulas show which atoms are joined, and no multiple bonds.", "caveat": "In rev-vdW-DF2's tests of this slab with Cl, CO and an adatom, a finer k-mesh than the energies' moved an energy of adsorption by up to 0.04 eV (2.3%), a wider cell (where the site was the same) by 0.009 eV (0.5%), and more held layers by 0.06 eV (3.7%), where the percentages are of those energies' mean size.", "series": ["Thermal ALD on RhAl(110) with Al(CH3)3 and then H2, in which the metal's precursor changes", "Thermal ALD on RhAl(110) from Rh(acac)(CO)2, in which the co-reactant changes", "Thermal ALD from Rh(acac)(CO)2 and Al(CH3)3 and then H2, in which the film or its face changes"], "conditions": "Rh(acac)(CO)2 at 10 Pa for 2 s, then Al(CH3)3 at 100 Pa for 10 s, then H2 at 100 Pa for 10 s, each followed by 5 s in vacuum. Single Al(CH3)3 units are in equilibrium with larger molecules, which are taken to land as such units with no barrier.", "method": {"slab": "The slab was cut from the crystal at rev-vdW-DF2's lattice (a = 2.990 Å), and is 6.4 Å thick, with its lowest 50% of atoms held and Al and Rh outermost. In rev-vdW-DF2 it had the lowest surface energy of 8 endings of 5 low-index faces that aren't polar, each in its smallest cell, at chemical potentials midway between those of the film's equilibria with its two neighbouring solids.", "dft": "Plane-wave PAW DFT in our DFT code. Each adsorbed fragment and each step was calculated alone on a slab about 11 to 14 Å wide. Learned potentials proposed poses and paths, and rev-vdW-DF2 gave the structures and the adsorbates' harmonic vibrations. r²SCAN+rVV10, optB88-vdW and RPBE are single points on those. optB88-vdW is close kin to rev-vdW-DF2, so their agreement shows little. RPBE has no dispersion, and can leave a molecule unbound on those structures, which acts as a false barrier to its landing, so its kinetics means little for bulky precursors.", "network": "The steps were listed by rule: the loss of each ligand, the scissions of small fragments, chosen transfers of H and of ligands, and the ways to volatile products. A step outside that list may be faster. A metal complex or silane that any of our cycles doses is taken only in the pose in which it lands, even where a step makes it on the face. Some have a form that is lower by 0.2 to about 2 eV, so such a step can be far too slow. A larger ligand breaks down only by the one or two routes that a rough search with the learned potential PET-MAD found easiest, and takes H in one order. That choice matters: for one Ru precursor, adding other cycles' carbon fragments cut the growth 7 to 600 times, and the precursor's own deposition thousands of times. The co-reactant by itself runs on all this cycle's steps, which depend on the precursor's ligands, so its own deposit, and whether growth counts as self-limited, can differ greatly between cycles on one face.", "rates": "Harmonic transition-state theory, on the adsorbates' own modes less a saddle's lowest, with those under 50 cm⁻¹ raised to that, and ideal gases with their full entropy. There's no tunnelling, and equivalent paths count once. Diffusion and a molecule's landing in its adsorbed state are assumed to have no barrier. An atom joins or leaves a solid, with no barrier, as a bare adatom. On a flat face a lone one usually lies well above the solid, so the last ligand may leave more easily at a real step or island. A metal atom can also do so with one of the face's O, as at a kink, and in a further run with one halogen. Either can give etching, which may or may not be real. Where DFT's layers of a compound film's own elements, or of Al or Zn, gather into islands, atoms also pass straight between those and the solids, which can speed etching as well as growth, though a step's values are a lone adatom's. Other atoms first have to leave theirs.", "simulation": "Our own mean-field rate equations, with 15 sites a nm² and nothing fitted to measurements, ran from the clean face for up to 100 cycles. Residues can go on building up for thousands, so even a growth that isn't marked as still changing may later fall, or stop. By-products never return, one with a metal, Si or B but no C or H leaves no faster than its vapour pressure in that functional allows (where it isn't also a reactant, and the calculated solids and 100 Pa of O2 can make it up; RPBE's is often many powers of ten above the others', and can give false etching), and the face keeps its structure. In a cycle, residues stay on top and block the face, and a solid that their chemical potentials favour is only noted. The precursor was also run by itself, on the steps that all its cycles on this face share, and once more with its metal's carbides, nitrides, oxides and phosphides free to grow and one atomic layer of the film within reach. Any carbon of its own can also become graphite, with no barrier, in a third such run, and in no other. In those three its own O, and its N except on a nitride, are crowded as its other fragments are. No other solid has a surface of its own, so the model can miss the growth of an oxide that ends a real window. The cycles ended sooner only where they repeated exactly, or were very slow to integrate. Any others are marked as still changing if their deposit varied by over 5% plus 0.005 atoms a nm² in the last 30, unless they swing. A swing's mean can depend on the time steps. The metal and each calculated compound of the film's two elements can grow, with no barrier to nucleation or to mixing, though a bare metal atom reaches a compound only through its pure solid, and one atomic layer of the earlier film can react in each cycle, or in the whole of a reactant's run by itself. Many windows rest on that depth. Bare foreign adatoms that are under 1e-20 a site name no solid, unless the face also holds islands of them, or bare carbon chains.", "crowding": "A fragment's binding weakens as in DFT's layers of it, or of one with the same two or more atoms other than H, and steeply beyond the densest, which a small cell can make too sharp for a large ligand. Any other, and NH3, is raised by the layer's spreading pressure times its van der Waals footprint, and if it's volatile by at most its binding. Any attraction in DFT's layers is left out, unless single atoms gather into islands. A gas with a calculated vapour pressure counts as volatile above 1e-4 Pa, a sharp switch that can itself start or stop the growth. Only this cycle's own layers lend their curves, so another cycle on this face may crowd the same fragment differently. A molecule that may lie on top of the layer takes almost no room, so one that evaporates slowly can pile up past a layer. A metal complex's saddle is raised as its reactants are, and any other by the mean of its two sides. There are no hydrogen bonds between unlike species, so NH3 and H2O are hindered too much. In 5678 of our rev-vdW-DF2 calculations of a fragment or a saddle in a layer of another, made after this rule was chosen, the mean rise was 0.52 eV, and 0.80 eV by this rule, whose mean error was 0.50 eV (77% of the rises' mean size). 40% of those layers were of O, CO, Cl or F, and 75% on pure metals. A full layer can jam, since a step's products need their whole size in it, which can give a false lack of growth. Growth can be very sensitive to those sizes: making one residue 7% smaller cut one cycle's a hundredfold, and giving fragments that differ only in H their own sizes, in place of one, moved some onsets by over 200 K, in several functionals alike. The model also assumes that H crowds only H, that bare metal atoms crowd only each other, that a co-reactant's own O, N, halogen, Si, B, Al or Zn species crowd only each other (but for O beside a halide or oxide precursor), and that all the rest crowd each other. In DFT's layers those groups do crowd each other. The assumption stands in for a real layer's defects and for reactions on top of it, so the groups' amounts can add up to more than a real face holds. One further run has a single group. Where a layer was calculated in two cells, and its lone fragment binds more strongly in the wider one than in the narrower, that gain is left out, as is any smaller repulsion."}, "checks_against_measurements": ["This model missed our pass mark against published processes (70% of each outcome right, and temperatures within 50 K, better than guessing their median and 75% in order). So did an earlier version, whose cases guided its changes. It ran at its own doses, on flat faces, and is fitted to no case, but wasn't built blind to any. Growth counted, self-limited or not, at any temperature that the paper tried, unless one foreign solid stayed favoured. The figures are rev-vdW-DF2's. Its new cases are too few for a pass. Of 6 processes that grew the metal, it grew it in 3, but all of those are just old cases with one more dose. In 6 that grew an oxide or a nitride, it grew no metal, but nothing else either. For 7 precursors, its temperatures of decomposition were a mean 219 K from the published ones (42% of the absolute temperature; +162 K with its sign), or 120 K (23%; +40 K) if their carbon can become graphite, against 85 K for guessing their median. Many of the published ones are only upper bounds, and one is disputed. On the old cases, which are no test of the changes, it grew the metal in 19 of the 24 that did (RPBE in 4, and rev-vdW-DF2 in 2 if every adsorbate crowds every other), and wrongly in 3 of the 11 that didn't. It was off by 78 K (16%; +58 K) in 18 lowest reported temperatures of growth, against 47 K for guessing, and by 267 K (50%; +255 K) in 8 of decomposition, or 126 K (24%; +37 K) with graphite, against 86 K. Temperatures outside 50 to 650 °C count as those ends, and without graphite 9 of the 15 precursors didn't decompose below 650 °C. Most of the processes that grew the metal burn the ligands of Ru, Rh or Ir, and none confirms the model's growth from a chloride, or of a silicide or an aluminide.", "Against the tabulated enthalpies of 26 whole reactions of 12 precursors (halides, carbonyls and RuO₄), for each molecule of precursor, the mean absolute error was 1.57 eV (47% of the mean size) in rev-vdW-DF2, 1.59 (47%) in r²SCAN+rVV10, 1.94 (57%) in optB88-vdW and 1.76 (52%) in RPBE. Every one was too far uphill in every method, so the methods' spread doesn't show this error. VASP repeated three of them in all but RPBE, and was a further 0.05 to 0.36 eV uphill (2% to 13% of the error). In rev-vdW-DF2, 93 differences between them of over 0.3 eV (5.1 on average) were 15% off, and 95% had the right sign. So rev-vdW-DF2 missed our pass mark (0.5 eV and 15%). For 3 that burn two precursors' ligands, the mean absolute error was 5.53 eV (8.9% of the mean size) in rev-vdW-DF2, 4.46 (7.1%) in r²SCAN+rVV10, 5.67 (9.1%) in optB88-vdW and 4.88 (7.8%) in RPBE. So rev-vdW-DF2 missed our pass mark (the same).", "Against 15 barriers of small molecules on Ru, Rh, Ir and NiAl, derived from measurements (three are those of functionals that match molecular beams, one of them RPBE), the mean absolute error was 0.41 eV (46% of the mean size) in rev-vdW-DF2, 0.50 (55%) in r²SCAN+rVV10, 0.35 (39%) in optB88-vdW and 0.16 (18%) in RPBE. On average rev-vdW-DF2 put the 7 from the gas 0.56 eV (77%) too low, the 5 splittings on the surface 0.29 eV (31%) too low and the 3 recombinations 0.28 eV (22%) too high. In rev-vdW-DF2, 29 differences between them of over 0.2 eV (0.87 on average) were 58% off, and 86% had the right sign. So rev-vdW-DF2 missed our pass mark (0.2 eV and 25%, with differences under 50% off and 85% right in sign). RPBE met it. Trends between faces are barely tested. No measured case had a halogen, a precursor or a large ligand, or was on Mo or a silicide.", "Against 9 binding energies of H, O and small molecules on Ru, Rh and Ir, derived from measurements, the mean absolute error was 0.33 eV (29% of the mean size) in rev-vdW-DF2, 0.49 (43%) in r²SCAN+rVV10, 0.33 (29%) in optB88-vdW and 0.29 (25%) in RPBE. In rev-vdW-DF2, all of them were too strong. RPBE's error is mostly that of NH₃ and two alkanes, which it binds too weakly or not at all. In rev-vdW-DF2, 7 differences between them of over 0.2 eV (0.61 on average) were 25% off, and 100% had the right sign. So rev-vdW-DF2 missed our pass mark (0.2 eV and 25%, with differences under 50% off and 85% right in sign). Trends between faces are barely tested. No measured case had a halogen, a precursor or a large ligand, or was on Mo or a compound."], "this_network": {"fragments": 82, "steps": {"with a saddle": 116, "with an estimated top": 3}, "layers": 14}, "how_steps_are_given": "Each functional's list is the reaction energy and the barrier (electronic, in eV), and log10 of the rate constant per second at 200, 300 and 400 °C. All are for the bare face, and count from reactants that lie apart, so crowding changes them. A rate is the constant times each reactant's coverage, and a landing's is for one site at its dose's pressure. The bonds and the prefactor are rev-vdW-DF2's, and the prefactor goes with the electronic barrier at 300 °C. The lists of fastest steps rank only scissions, chosen transfers and desorption, and not additions or most other reverse steps, which may be faster.", "cycle": {"simulation": "rev-vdW-DF2's at 275 °C", "outcome": "self-limited growth, with solid Al2O3 favoured", "its mean cycle's balance for each Rh atom, to two figures, without traces but with side reactions, which an endless supply of gas can make huge": "Rh(acac)(CO)2(g) + 1.3 Al(CH3)3(g) → 0.99 RhAl(s) + 0.24 Al(acac)(CH3)2(g) + 0.76 CH3CCC(CH3)O(g) + 0.1 HCHO(g) + 1.3 C2H2(g) + 2.1 CO(g) + 2.5 H2(g) + 0.41 CH4(g) + 0.53 H2O(g)", "route": "One closed route along that cycle's net flows, for one unit of RhAl. Others run beside it, so its net reaction needn't be the balance. On balance this route takes up no H2.", "net": {"reaction": "Rh(acac)(CO)2(g) + Al(CH3)3(g) → RhAl(s) + CH3CCC(CH3)O(g) + C2H2(g) + 3 CO(g) + 4 H2(g)", "electronic energy, and free energy at 200, 300 and 400 °C with each gas at 1 bar, in eV": {"rev-vdW-DF2": [6.34, 0.96, 0.04, -0.89], "r²SCAN+rVV10": [6.96, 1.57, 0.65, -0.28], "optB88-vdW": [6.34, 0.95, 0.03, -0.89], "RPBE": [5.94, 0.56, -0.37, -1.29]}, "agreement": "The functionals disagree on the sign at 300 °C, where they differ by up to 1.02 eV, or 374% of its mean size.", "by_other_methods": {"about": "Enthalpy at 298 K, partly from measurement. The gases and the solid's free atoms are in each method, in Gaussians, with rev-vdW-DF2's vibrations. The atoms condense by their elements' measured enthalpies of sublimation (CRC Handbook, 2000), and a compound forms from its elements in rev-vdW-DF2. It has no spin–orbit coupling, whose lowering of a heavy atom would put deposition further downhill. No rate or simulation uses it. Against the tabulated enthalpies of 12 reductions of gaseous halides and oxides by H₂, the mean absolute error was 0.46 eV (20% of the mean size) in ωB97M-V, 0.55 (23%) in ωB97M(2) and 0.35 (15%) in CCSD(T). So ωB97M-V missed our pass mark (0.5 eV and 15%). On the 26 reactions by which the slabs' methods were checked, the mean absolute error was 0.72 eV (21% of the mean size) in ωB97M-V, 0.85 (25%) in ωB97M(2) and 0.32 (9.4%) in CCSD(T). On the 3 that burn ligands, the mean absolute error was 1.68 eV (2.7% of the mean size) in ωB97M-V, 1.68 (2.7%) in ωB97M(2) and 0.32 (2.1%) in CCSD(T) (on the 1 that gave a value). No scored case had Rh or Ir.", "enthalpy_at_25_°C_eV": {"CCSD(T)": 4.38, "ωB97M-V": 4.43, "ωB97M(2)": 4.84}}}, "doses": [{"dose": "Rh(acac)(CO)2", "sum": "Rh(acac)(CO)2(g) + Al* → RhAl(s) + CH3CCC(CH3)O(g) + 2 CO(g) + 1/2 H2(g) + O*", "steps": [{"step": "Rh(acac)(CO)2(g) → Rh(acac)(CO)2*", "rev-vdW-DF2": [-2.77, 0.0, 3.7, 3.7, 3.6], "r²SCAN+rVV10": [-3.21, 0.0, 3.7, 3.7, 3.6], "optB88-vdW": [-2.69, 0.0, 3.7, 3.7, 3.6], "RPBE": [-0.36, 0.0, 0.3, -0.3, -0.7]}, {"step": "Rh(acac)(CO)2* → Rh(CH3C(O)CC(CH3)O)(CO)2* + H*", "note": "In DFT further bonds parted beyond its top.", "rev-vdW-DF2": [-0.35, 0.33, 11.8, 12.2, 12.5], "r²SCAN+rVV10": [-0.24, 0.48, 10.2, 10.9, 11.4], "optB88-vdW": [-0.42, 0.29, 12.3, 12.6, 12.9], "RPBE": [-0.67, 0.02, 13.0, 13.1, 13.1], "bonds_at_the_saddle": "C–H 1.54 Å", "log10_prefactor": 15.1}, {"step": "Rh(CH3C(O)CC(CH3)O)(CO)2* → Rh(CO)2* + CH3C(O)CC(CH3)O*", "rev-vdW-DF2": [-0.54, 0.06, 11.6, 11.7, 11.8], "r²SCAN+rVV10": [-0.61, 0.06, 11.6, 11.7, 11.8], "optB88-vdW": [-0.47, 0.04, 11.8, 11.9, 11.9], "RPBE": [-0.51, 0.06, 11.6, 11.7, 11.8], "bonds_at_the_saddle": "Rh–C 2.31 Å", "log10_prefactor": 12.2}, {"step": "CH3C(O)CC(CH3)O* → CH3CCC(CH3)O* + O*", "rev-vdW-DF2": [-0.23, 0.72, 5.1, 6.3, 7.2], "r²SCAN+rVV10": [0.76, 4.7, 6.1, 7.0], "optB88-vdW": [-0.29, 0.68, 5.6, 6.8, 7.6], "RPBE": [-0.08, 1.01, 2.0, 3.8, 5.1], "bonds_at_the_saddle": "C–O 1.73 Å", "log10_prefactor": 12.7}, {"step": "CH3CCC(CH3)O* → CH3CCC(CH3)O(g)", "rev-vdW-DF2": [2.81, 2.81, -9.7, -4.6, -1.1], "r²SCAN+rVV10": [3.04, 3.04, -12.2, -6.7, -2.8], "optB88-vdW": [2.76, 2.76, -9.3, -4.2, -0.7], "RPBE": [1.44, 1.44, 4.8, 7.4, 9.1], "log10_prefactor": 20.1}, {"step": "Rh(CO)2* → Rh(CO)* + CO*", "rev-vdW-DF2": [0.37, 0.65, 6.3, 7.5, 8.4], "r²SCAN+rVV10": [0.34, 0.61, 6.8, 8.0, 8.8], "optB88-vdW": [0.32, 0.63, 6.5, 7.7, 8.5], "RPBE": [0.16, 0.62, 6.7, 7.8, 8.6], "bonds_at_the_saddle": "Rh–C 2.63 Å", "log10_prefactor": 13.3}, {"step": "Rh(CO)* → Rh* + CO*", "rev-vdW-DF2": [0.17, 0.42, 8.1, 8.8, 9.4], "r²SCAN+rVV10": [0.16, 0.38, 8.6, 9.2, 9.7], "optB88-vdW": [0.18, 0.46, 7.7, 8.5, 9.1], "RPBE": [0.15, 0.56, 6.6, 7.6, 8.4], "bonds_at_the_saddle": "Rh–C 2.50 Å", "log10_prefactor": 12.6}, {"step": "CO* → CO(g)", "times": "2", "rev-vdW-DF2": [1.88, 1.88, -3.6, -0.3, 2.0], "r²SCAN+rVV10": [2.06, 2.06, -5.5, -1.9, 0.7], "optB88-vdW": [1.81, 1.81, -2.9, 0.3, 2.5], "RPBE": [1.52, 1.52, 0.2, 2.9, 4.7], "log10_prefactor": 16.3}, {"step": "2 H* → H2*", "times": "1/2", "rev-vdW-DF2": [0.47, 0.48, 7.8, 8.9, 9.7], "r²SCAN+rVV10": [0.49, 0.49, 7.6, 8.8, 9.6], "optB88-vdW": [0.45, 0.48, 8.0, 9.1, 9.9], "RPBE": [0.43, 0.45, 8.3, 9.3, 10.0], "bonds_at_the_saddle": "H–H 1.18 Å", "log10_prefactor": 13.2}, {"step": "H2* → H2(g)", "times": "1/2", "rev-vdW-DF2": [0.52, 0.52, 9.4, 10.3, 10.9], "r²SCAN+rVV10": [0.71, 0.71, 7.3, 8.5, 9.4], "optB88-vdW": [0.41, 0.41, 10.5, 11.2, 11.6], "RPBE": [0.3, 0.3, 11.7, 12.1, 12.5], "log10_prefactor": 14.8}, {"step": "Rh* → Rh(s)", "reaction_energy_eV": {"rev-vdW-DF2": -1.04, "r²SCAN+rVV10": -1.07, "optB88-vdW": -0.93, "RPBE": -0.76}}, {"step": "4/13 Rh(s) + Al* → 1/13 Rh4Al13(s)", "times": "13/4", "reaction_energy_eV": {"rev-vdW-DF2": -0.19, "r²SCAN+rVV10": -0.28, "optB88-vdW": -0.17, "RPBE": -0.42}}, {"step": "1/9 Rh4Al13(s) → 4/9 RhAl(s) + Al*", "times": "9/4", "reaction_energy_eV": {"rev-vdW-DF2": -0.41, "r²SCAN+rVV10": -0.37, "optB88-vdW": -0.43, "RPBE": -0.18}}]}, {"dose": "Al(CH3)3", "sum": "Al(CH3)3(g) + O* → Al* + C2H2(g) + CO(g) + 7/2 H2(g)", "steps": [{"step": "Al(CH3)3(g) → Al(CH3)3*", "rev-vdW-DF2": [-1.47, 0.0, 5.0, 4.9, 4.9], "r²SCAN+rVV10": [-1.67, 0.0, 5.0, 4.9, 4.9], "optB88-vdW": [-1.43, 0.0, 5.0, 4.9, 4.9], "RPBE": [-0.42, 0.0, 3.9, 3.4, 3.0]}, {"step": "Al(CH3)3* → Al(CH3)2* + CH3*", "rev-vdW-DF2": [-0.13, 0.0, 13.0, 13.1, 13.1], "r²SCAN+rVV10": [-0.29, 0.0, 13.0, 13.1, 13.1], "optB88-vdW": [-0.01, 0.03, 12.8, 12.8, 12.8], "RPBE": [-0.05, 0.02, 12.9, 12.9, 12.9], "bonds_at_the_saddle": "Al–C 3.10 Å", "log10_prefactor": 13.1}, {"step": "Al(CH3)2* → Al(CH3)* + CH3*", "rev-vdW-DF2": [-0.3, 10.3, 10.7, 11.0], "r²SCAN+rVV10": [-0.35, 0.29, 9.8, 10.3, 10.7], "optB88-vdW": [0.2, 10.8, 11.2, 11.4], "RPBE": [-0.24, 10.3, 10.7, 11.0], "bonds_at_the_saddle": "Al–C 2.70 Å", "log10_prefactor": 12.9}, {"step": "Al(CH3)* → Al* + CH3*", "rev-vdW-DF2": [0.88, 1.46, -3.0, -0.4, 1.5], "r²SCAN+rVV10": [0.9, 1.58, -4.3, -1.4, 0.6], "optB88-vdW": [0.97, 1.47, -3.1, -0.4, 1.4], "RPBE": [1.29, 1.79, -6.5, -3.2, -0.9], "bonds_at_the_saddle": "Al–C 2.71 Å", "log10_prefactor": 12.5}, {"step": "CH3* → CH2* + H*", "times": "3", "rev-vdW-DF2": [0.26, 0.64, 7.1, 8.1, 8.9], "r²SCAN+rVV10": [0.29, 0.7, 6.5, 7.6, 8.4], "optB88-vdW": [0.32, 0.71, 6.4, 7.5, 8.4], "RPBE": [0.34, 0.7, 6.5, 7.7, 8.5], "bonds_at_the_saddle": "C–H 1.73 Å", "log10_prefactor": 13.8}, {"step": "CH2* → CH* + H*", "times": "3", "rev-vdW-DF2": [-0.01, 0.64, 7.3, 8.3, 9.0], "r²SCAN+rVV10": [-0.1, 0.7, 6.7, 7.8, 8.6], "optB88-vdW": [-0.03, 0.65, 7.2, 8.2, 9.0], "RPBE": [0.1, 0.74, 6.2, 7.5, 8.3], "bonds_at_the_saddle": "C–H 1.68 Å", "log10_prefactor": 13.9}, {"step": "2 CH* → C2H2*", "rev-vdW-DF2": [-1.41, 0.62, 6.2, 7.4, 8.2], "r²SCAN+rVV10": [-1.43, 0.71, 5.2, 6.5, 7.5], "optB88-vdW": [-1.29, 0.72, 5.1, 6.4, 7.4], "RPBE": [-1.54, 0.56, 6.8, 7.9, 8.6], "bonds_at_the_saddle": "C–C 2.29 Å", "log10_prefactor": 12.8}, {"step": "C2H2* → C2H2(g)", "rev-vdW-DF2": [2.38, 2.38, -7.7, -3.4, -0.4], "r²SCAN+rVV10": [2.67, 2.67, -10.8, -6.0, -2.6], "optB88-vdW": [2.25, 2.25, -6.3, -2.3, 0.6], "RPBE": [1.7, 1.7, -0.5, 2.5, 4.7], "log10_prefactor": 17.5}, {"step": "CH* + O* → HCO*", "rev-vdW-DF2": [0.17, 1.24, -0.3, 2.0, 3.6], "r²SCAN+rVV10": [0.28, 1.42, -2.3, 0.4, 2.2], "optB88-vdW": [0.29, 1.37, -1.7, 0.8, 2.6], "RPBE": [-0.11, 1.2, 0.1, 2.4, 3.9], "bonds_at_the_saddle": "C–O 1.81 Å", "log10_prefactor": 12.9}, {"step": "HCO* → CO* + H*", "rev-vdW-DF2": [-1.0, 0.66, 7.3, 8.3, 9.0], "r²SCAN+rVV10": [-1.11, 0.68, 7.1, 8.1, 8.9], "optB88-vdW": [-0.91, 0.76, 6.2, 7.4, 8.3], "RPBE": [-1.11, 0.7, 6.8, 7.9, 8.7], "bonds_at_the_saddle": "C–H 1.33 Å", "log10_prefactor": 14.1}, {"step": "CO* → CO(g)", "values": "as above"}, {"step": "2 H* → H2*", "times": "7/2", "values": "as above"}, {"step": "H2* → H2(g)", "times": "7/2", "values": "as above"}]}]}, "competing_reactions": {"fastest_steps_of_each_reactant_and_ligand": {"Rh(acac)(CO)2*": [{"step": "Rh(acac)(CO)2* → Rh(CH3C(O)CC(CH3)O)(CO)2* + H*", "values": "as above"}, {"step": "Rh(acac)(CO)2* → Rh(CO)2* + acac*", "rev-vdW-DF2": [-0.73, 0.41, 9.6, 10.4, 11.0], "r²SCAN+rVV10": [-0.65, 0.47, 9.0, 9.9, 10.6], "optB88-vdW": [-0.74, 0.24, 11.4, 11.9, 12.3], "RPBE": [-0.79, 0.15, 12.3, 12.7, 12.9], "bonds_at_the_saddle": "Rh–C 3.02 Å", "log10_prefactor": 14.0}, {"step": "Rh(acac)(CO)2* → Rh(acac)(CO)* + CO*", "rev-vdW-DF2": [-0.64, 0.51, 8.6, 9.6, 10.3], "r²SCAN+rVV10": [-0.69, 0.55, 8.2, 9.2, 10.0], "optB88-vdW": [-0.7, 0.46, 9.2, 10.1, 10.7], "RPBE": [-1.01, 0.13, 12.6, 12.9, 13.1], "bonds_at_the_saddle": "Rh–C 3.13 Å", "log10_prefactor": 14.1}, {"step": "Rh(acac)(CO)2* → Rh(acac)(CO)2(g)", "rev-vdW-DF2": [2.77, 2.77, -9.3, -4.2, -0.6], "r²SCAN+rVV10": [3.21, 3.21, -14.0, -8.0, -3.9], "optB88-vdW": [2.69, 2.69, -8.5, -3.5, 0.0], "RPBE": [0.36, 0.36, 13.0, 13.1, 13.1], "log10_prefactor": 20.2}], "Al(CH3)3*": [{"step": "Al(CH3)3* → Al(CH3)2* + CH3*", "values": "as above"}, {"step": "Al(CH3)3* → Al(CH3)3(g)", "rev-vdW-DF2": [1.47, 1.47, 2.9, 5.4, 7.2], "r²SCAN+rVV10": [1.67, 1.67, 0.7, 3.7, 5.7], "optB88-vdW": [1.43, 1.43, 3.3, 5.8, 7.5], "RPBE": [0.42, 0.42, 13.0, 13.1, 13.1], "log10_prefactor": 18.3}], "H2*": [{"step": "H2* → 2 H*", "rev-vdW-DF2": [-0.47, 0.01, 13.0, 13.1, 13.1], "r²SCAN+rVV10": [-0.49, 0.0, 13.0, 13.1, 13.1], "optB88-vdW": [-0.45, 0.03, 13.0, 13.1, 13.1], "RPBE": [-0.43, 0.02, 13.0, 13.1, 13.1], "bonds_at_the_saddle": "H–H 1.18 Å", "log10_prefactor": 13.2}, {"step": "H2* → H2(g)", "values": "as above"}], "acac*": [{"step": "acac* → CH3C(O)CC(CH3)O* + H*", "rev-vdW-DF2": [-0.16, 0.47, 10.0, 10.7, 11.2], "r²SCAN+rVV10": [-0.21, 0.5, 9.7, 10.4, 11.0], "optB88-vdW": [-0.14, 0.45, 10.2, 10.9, 11.4], "RPBE": [-0.39, 0.05, 13.0, 13.1, 13.1], "bonds_at_the_saddle": "C–H 1.57 Å", "log10_prefactor": 14.9}, {"step": "acac* → CH3CCHC(CH3)O* + O*", "rev-vdW-DF2": [-0.1, 0.39, 9.0, 9.7, 10.1], "r²SCAN+rVV10": [-0.17, 0.42, 8.7, 9.4, 9.9], "optB88-vdW": [-0.17, 0.31, 9.9, 10.4, 10.7], "RPBE": [-0.15, 0.47, 8.2, 9.0, 9.5], "bonds_at_the_saddle": "C–O 1.95 Å", "log10_prefactor": 13.1}, {"step": "acac* → CH3C(CH)O* + CH3CO*", "rev-vdW-DF2": [0.08, 0.65, 6.8, 8.0, 8.8], "r²SCAN+rVV10": [-0.03, 0.63, 7.0, 8.2, 9.0], "optB88-vdW": [0.06, 0.62, 7.2, 8.3, 9.0], "RPBE": [-0.17, 0.47, 8.7, 9.5, 10.1], "bonds_at_the_saddle": "C–C 2.08 Å", "log10_prefactor": 13.7}], "CO*": [{"step": "CO* → CO(g)", "values": "as above"}, {"step": "CO* → C* + O*", "rev-vdW-DF2": [1.41, 2.69, -16.0, -11.1, -7.7], "r²SCAN+rVV10": [1.41, 2.88, -17.9, -12.7, -9.0], "optB88-vdW": [1.26, 2.67, -15.8, -10.9, -7.5], "RPBE": [1.98, 3.08, -20.1, -14.5, -10.6], "bonds_at_the_saddle": "C–O 1.78 Å", "log10_prefactor": 12.6}], "CH3*": [{"step": "CH3* → CH2* + H*", "values": "as above"}, {"step": "CH3* → CH3(g)", "rev-vdW-DF2": [1.93, 1.93, -3.2, 0.2, 2.5], "r²SCAN+rVV10": [1.9, 1.9, -2.9, 0.4, 2.7], "optB88-vdW": [1.83, 1.83, -2.2, 1.0, 3.3], "RPBE": [1.36, 1.36, 2.9, 5.2, 6.8], "log10_prefactor": 17.1}]}, "the_precursor_alone": {"about": "One dose and purge of the precursor on the clean face at 400 °C, in rev-vdW-DF2's simulation.", "gases_given_off_less_taken_up_per_nm2": {"CO(g)": 15, "Rh(acac)(CO)2(g)": -7.7, "CH3CCC(CH3)O(g)": 7.0, "H2(g)": 5.4, "CH3CCH(g)": 0.042, "C2H2(g)": 0.01, "CH3CHO(g)": 0.0051}, "left_on_each_nm2": {"O*": 8.3, "CCCHCC*": 0.63, "Rh*": 0.52}, "one_of_its_routes": "Rh(acac)(CO)2(g) → Rh(s) + CH3CCC(CH3)O(g) + 2 CO(g) + 1/2 H2(g) + O*", "steps": [{"step": "Rh(acac)(CO)2(g) → Rh(acac)(CO)2*", "values": "as above"}, {"step": "Rh(acac)(CO)2* → Rh(CH3C(O)CC(CH3)O)(CO)2* + H*", "values": "as above"}, {"step": "Rh(CH3C(O)CC(CH3)O)(CO)2* → Rh(CO)2* + CH3C(O)CC(CH3)O*", "values": "as above"}, {"step": "CH3C(O)CC(CH3)O* → CH3CCC(CH3)O* + O*", "values": "as above"}, {"step": "CH3CCC(CH3)O* → CH3CCC(CH3)O(g)", "values": "as above"}, {"step": "Rh(CO)2* → Rh(CO)* + CO*", "values": "as above"}, {"step": "Rh(CO)* → Rh* + CO*", "values": "as above"}, {"step": "CO* → CO(g)", "times": "2", "values": "as above"}, {"step": "2 H* → H2*", "times": "1/2", "values": "as above"}, {"step": "H2* → H2(g)", "times": "1/2", "values": "as above"}, {"step": "Rh* → Rh(s)", "values": "as above"}]}, "by_thermodynamics": {"about": "Each reactant's most favourable overall reaction by itself or with the film, whatever its rate, among the calculated solids and this network's gases, by rev-vdW-DF2's free energy at 300 °C.", "Rh(acac)(CO)2": {"reaction": "8/3 RhAl(s) + Rh(acac)(CO)2(g) → 4/3 Al2O3(s) + 11/3 Rh(s) + 21/4 C(s) + 7/4 CH4(g)", "electronic energy, and free energy at 200, 300 and 400 °C with each gas at 1 bar, in eV": {"rev-vdW-DF2": [-10.55, -10.14, -10.03, -9.92], "r²SCAN+rVV10": [-11.25, -10.84, -10.74, -10.62], "optB88-vdW": [-11.25, -10.84, -10.73, -10.62], "RPBE": [-6.99, -6.58, -6.47, -6.36]}, "agreement": "The functionals agree on the sign at 300 °C, where they differ by up to 4.27 eV, or 45% of its mean size."}, "Al(CH3)3": {"reaction": "Al(CH3)3(g) → 1/4 Al4C3(s) + 9/4 CH4(g)", "electronic energy, and free energy at 200, 300 and 400 °C with each gas at 1 bar, in eV": {"rev-vdW-DF2": [-1.58, -1.92, -1.98, -2.05], "r²SCAN+rVV10": [-1.71, -2.04, -2.11, -2.17], "optB88-vdW": [-1.54, -1.87, -1.94, -2.01], "RPBE": [-1.28, -1.62, -1.69, -1.75]}, "agreement": "The functionals agree on the sign at 300 °C, where they differ by up to 0.42 eV, or 22% of its mean size."}, "H2": "none"}, "decomposition_in_the_gas": {"method": "Single points in Gaussian bases in our DFT code, on PBE0-D3(BJ) structures, for the single steps that a search with the learned potential OrbMol-v2 found likeliest. Saddles have transition-state theory's rates, and bonds that break without one a ceiling, from rejoining at every collision. The rates are for 10 Pa of the vapour in 100 Pa of N2, and are forward ones alone, so less is lost where the products rejoin. Surfaces, chains and routes of several steps aren't counted, and can be far faster. Against 5 measured rates of silanes' and aluminium alkyls' eliminations at high pressure, the rates were off by a mean factor of 18.1 in ωB97M-V, 19.8 in PBE0-D3(BJ) and 86.0 in r²SCAN-D4. As free-energy barriers, in ωB97M-V, 8 differences between them of over 0.2 eV (0.68 on average) were 29% off, and 100% had the right sign. So ωB97M-V missed our pass mark (tenfold, with differences under 50% off and 85% right in sign). No transition metal's rate was checked, nor the slowing at low pressure. These rates aren't in the simulation.", "Rh(acac)(CO)2": {"no_result": "It isn't given here."}, "Al(CH3)3": {"fastest_at_400_°C": "Al(CH3)3 → Al(CH3)2 + CH3", "log10 of a ceiling on the calculated channels' forward rate per second at 200, 300 and 400 °C": {"ωB97M-V": [-21.6, -14.8, -9.9], "PBE0-D3(BJ)": [-18.9, -12.6, -8.1], "r²SCAN-D4": [-17.6, -11.4, -7.1], "ωB97M(2)": [-21.1, -14.3, -9.6], "CCSD(T)": [-20.3, -13.7, -9.0]}}, "H2": {"fastest_at_400_°C": "H2 → 2 H", "log10 of a ceiling on the calculated channels' forward rate per second at 200, 300 and 400 °C": {"ωB97M-V": [-39.8, -31.6, -25.8], "PBE0-D3(BJ)": [-38.0, -30.1, -24.5], "r²SCAN-D4": [-39.4, -31.3, -25.6], "ωB97M(2)": [-39.8, -31.6, -25.8], "CCSD(T)": [-40.2, -31.9, -26.1]}}}}, "simulated_growth": {"about": "Simulated every 25 °C. Growth is the metal's atoms a nm² in the last cycle, and counts from 0.15. It's unlimited, as in chemical vapour deposition, if it's over 30 or if a dose of the precursor by itself still deposits over a quarter as much after 200 to 1,900 s of it, on the shared steps, which lack any traps or routes that this cycle's add. That deposit may then still be changing, by tenfold or more. What one reactant deposits otherwise is named at about that share, and etching is a net loss of the metal. Such rates assume an endless supply of gas. Self-limited growth needn't be saturated, since the cycle may clear the residues that stop a reactant by itself. A window is where growth is self-limited, the metal's share of the deposit is within 9 at.% of the film's, the precursor doesn't go on depositing with its residues, and no foreign solid is named. One is named only if it's favoured at the end of every dose (in unlimited growth, of the precursor's), among the elements and the incomplete set of compounds, nearly all binary, that were calculated. The face also has to hold over one atom a nm² of each of its foreign elements, even if only in whole ligands, so a solid may be favoured within a window too. Of several, the one that gains most for each of its atoms is named, though another may be more stable. Where the cycles swing, and no solid passes that test in all of them, one that passes it in over half of them is named. Wherever growth passed those tests as self-limited, up to five cycles were also run with the precursor's dose 100 times as long, and likewise with that of any co-reactant with Al or Zn. The precursor's part of a deposit is its metal, and that co-reactant's is all the rest. Unless that part was then under 4.5 atoms a nm², or under 7.5 times the usual growth, whole runs followed with the dose 10 and 100 times as long, and one that swings gives its mean. A rise from one length to the next is steep if each usual dose's length adds over 0.15 atoms a nm², and over a quarter of the usual growth. Growth doesn't count as self-limited where that part passes 45 atoms a nm² (80 for the precursor on a metal, with a co-reactant of Si or B, or with one of Al or Zn where the precursor alone deposits under 0.15) with or after a steep rise, even if it then levels off. Where the hundredfold dose gave under 45, but over 13.5 and over 22.5 times the usual growth, a dose 1,000 times as long was run too, which counts only if its own rise is steep. All those runs start from the clean face, which a longer dose can poison sooner, so a rise can be missed. The amounts are given up to 400 °C, and not for the further runs. All four functionals put every checked deposition from a halide, a carbonyl or RuO4 too far uphill, by about half of its enthalpy's mean size, so a lack of growth, or etching, may be false even where they agree.", "doubt": "The precursor's carbon has no sink in the model's main runs, so any that stays shuts the face, and limits the growth by assumption. A lack of deposition by the precursor alone, or a window's upper end, is therefore no sign that it's stable. In the other limit, if its carbon can also become graphite with no barrier, which may be too easy, the precursor alone still stops up to 650 °C in rev-vdW-DF2. Other residues, or fragments that don't reach bare C, can still shut the face, so that is no sign of stability either. Growth counts as self-limited at 400 and 475 °C in rev-vdW-DF2; 475 to 550 °C in optB88-vdW, but may not be saturated, since at up to 100 K less the deposit rises steeply with a longer dose. Such swings need the model's uniform layer, and may not be real. Near or below the simulated amounts of O*, DFT's layers rebuild the face or react, so their saturation is unsure, and a real face may go on reacting.", "rev-vdW-DF2": {"°C": [100, 150, 200, 250, 300, 350, 400], "Rh in a cycle": [0.67, 4.8, 7.0, 8.9], "Al in a cycle": [0, 0, 4.8, 3.8, 19, 29], "Rh from the precursor alone, with no sink for its carbon": [0.017, 0, 0, 0, 0, 0, 0], "Rh from the precursor alone, if its residues can form solids, and its carbon graphite, with no barrier": [0.017, 0, 0, 0, 0, 0, 0], "atoms a nm² in a cycle with longer doses of Al(CH3)3": {"275 °C": {"times as long": [1, 10, 100], "Rh": [3.4, 5.9], "Al": [9.3, 34]}, "300 °C": {"times as long": [1, 10, 100], "Rh": [5.1, 10], "Al": [3.8, 20, 72]}, "325 °C": {"times as long": [1, 10, 100], "Rh": [4.5, 8.6, 12], "Al": [4.8, 39, 99]}, "350 °C": {"times as long": [1, 10, 100], "Rh": [7.0, 11, 12], "Al": [19, 58, 86]}, "375 °C": {"times as long": [1, 10, 100], "Rh": [8.5, 11, 11], "Al": [25, 68, 70]}}, "still_changing_in_the_last_cycle": "75 °C", "earlier_cycles_that_did_grow_where_the_last_doesn't,_if_ten_or_more": {"75 °C": 37, "100 °C": 12}, "C left in broken ligands by its first dose": [5.4, 0.041, 0.087, 0.28, 0.78, 3.2], "at_100_°C_where_the_cycles_give_no_growth": {"most_limiting_step": "H* + O* → OH*, in the dose and purge of H2. Its barrier on the bare face is 1.21 eV. Made ten times faster both ways, it raises the growth a few cycles later from 0.058 to 0.12, the most of 9 tried that pile up no residue. Over the last 20 of 200 more cycles the mean growth is 0.14 with that haste, and 0.065 without."}}, "r²SCAN+rVV10": {"°C": [100, 150, 200, 250, 300, 350, 400], "Rh in a cycle": [0.006, 0.64, 1.4, 4.0, 7.5], "Al in a cycle": [0, 0, 0.012, 0.8, 8.0, 22], "Rh from the precursor alone, with no sink for its carbon": [0.0072, 0, 0, 0, 0, 0, 0], "Rh from the precursor alone, if its residues can form solids, and its carbon graphite, with no barrier": [0.0072, 0, 0, 0, 0, 0, 0], "atoms a nm² in a cycle with longer doses of Al(CH3)3": {"325 °C": {"times as long": [1, 10, 100], "Rh": [3.4, 6.0], "Al": [3.8, 12, 40]}, "350 °C": {"times as long": [1, 10, 100], "Rh": [4.0, 5.2, 10], "Al": [8.0, 21, 81]}, "375 °C": {"times as long": [1, 10, 100], "Rh": [5.8, 8.1, 11], "Al": [15, 37, 110]}, "400 °C": {"times as long": [1, 10, 100], "Rh": [7.5, 9.6, 11], "Al": [22, 56, 100]}}, "earlier_cycles_that_did_grow_where_the_last_doesn't,_if_ten_or_more": {"100 °C": 22}, "where_the_layer_swings_from_cycle_to_cycle_so_that_the_last_ones'_mean_is_given": "300 °C", "C left in broken ligands by its first dose": [7.5, 1.1, 0.06, 0.11, 0.3, 0.86, 2.3], "at_150_°C_where_the_cycles_give_no_growth": {"most_limiting_step": "2 OH* → H2O* + O*, in the dose and purge of H2. Its barrier on the bare face is 0.67 eV. Made ten times faster both ways, it raises the growth a few cycles later from 0.12 to 0.27, the most of 10 tried that pile up no residue. Over the last 20 of 200 more cycles the mean growth is 0.27 with that haste, and 0.12 without."}}, "optB88-vdW": {"°C": [100, 150, 200, 250, 300, 350, 400], "Rh in a cycle": [0.32, 0.34, 0.88], "Al in a cycle": [0, 0.0067, 0.32, 0.35, 0.93], "Rh from the precursor alone, with no sink for its carbon": [0, 0, 0, 0, 0, 0, 0], "Rh from the precursor alone, if its residues can form solids, and its carbon graphite, with no barrier": [0, 0, 0, 0, 0, 0, 0], "atoms a nm² in a cycle with longer doses of Al(CH3)3": {"325 °C": {"times as long": [1, 10, 100, 1000], "Rh": [0.53, 0.84, 10], "Al": [0.58, 2.1, 35, 200]}, "350 °C": {"times as long": [1, 10, 100], "Rh": [0.88, 1.6, 8.5], "Al": [0.93, 6.6, 91]}, "375 °C": {"times as long": [1, 10, 100], "Rh": [1.6, 9.1], "Al": [2.1, 28, 120]}, "400 °C": {"times as long": [1, 10, 100], "Rh": [6.6, 7.9], "Al": [49, 83]}}, "earlier_cycles_that_did_grow_where_the_last_doesn't,_if_ten_or_more": {"75 °C": 26, "100 °C": 10, "125 °C": 15}, "where_the_layer_swings_from_cycle_to_cycle_so_that_the_last_ones'_mean_is_given": "150 to 175 and 225 to 400 °C", "C left in broken ligands by its first dose": [7.1, 0.37, 0.37, 0.39, 0.71, 2.0, 5.4]}, "RPBE": {"outcomes": {"50 to 325 °C": "no growth of RhAl, with solid Al2O3 favoured", "350 to 375 °C": "self-limited growth, off the film's composition, with solid Al2O3 favoured", "400 to 450 °C": "growth, off the film's composition, with solid Al2O3 favoured; the deposit rises steeply with a longer dose of Al(CH3)3, to several layers", "475 to 525 °C": "growth, off the film's composition, with solid C favoured; the deposit rises steeply with a longer dose of Al(CH3)3, to several layers", "550 to 650 °C": "growth, off the film's composition; the deposit rises steeply with a longer dose of Al(CH3)3, to several layers"}, "°C": [100, 150, 200, 250, 300, 350, 400], "Rh in a cycle": [0.011, 0.008, 0.0091, 0.02, 0.065, 0.23, 0.7], "Al in a cycle": [0, 0, 0, 0.0075, 0.084, 0.72, 3.2], "Rh from the precursor alone, with no sink for its carbon": [0.022, 0.008, 0.0077, 0.008, 0.0085, 0.0093, 0.01], "Rh from the precursor alone, if its residues can form solids, and its carbon graphite, with no barrier": [0.022, 0.008, 0.0077, 0.008, 0.0085, 0.0093, 0.01], "atoms a nm² in a cycle with longer doses of Al(CH3)3": {"350 °C": {"times as long": [1, 10, 100, 1000], "Rh": [0.23, 0.31, 1.0], "Al": [0.72, 1.6, 15, 100]}, "375 °C": {"times as long": [1, 10, 100, 1000], "Rh": [0.43, 0.67, 1.7, 2.4], "Al": [1.4, 4.7, 40, 110]}, "400 °C": {"times as long": [1, 10, 100], "Rh": [0.7, 1.1, 2.1], "Al": [3.2, 15, 71]}}, "still_changing_in_the_last_cycle": "100 °C", "C left in broken ligands by its first dose": [0, 0, 0, 0, 0, 0], "at_325_°C_where_the_cycles_give_no_growth": {"left_on_each_nm2": {"Al*": 13, "Al(CH3)*": 5.5, "O*": 3.9}, "most_limiting_step": "OH* + H* → H2O*, in the dose and purge of H2. Its barrier on the bare face is 1.00 eV. Made ten times faster both ways, it raises the growth a few cycles later from 0.12 to 0.92, the most of 33 tried that pile up no residue. Over the last 20 of 200 more cycles the mean growth is 0.92 with that haste, and 0.12 without."}}, "rev-vdW-DF2, if every adsorbate crowds every other": {"50 to 175 °C": "no growth of RhAl, with solid Al2O3 favoured", "200 to 275 °C": "self-limited growth, off the film's composition, with solid Al2O3 favoured", "300 to 325 °C": "self-limited growth, with solid Al2O3 favoured", "350 to 550 °C": "self-limited growth, off the film's composition, with solid Al2O3 favoured", "575 to 600 °C": "growth, off the film's composition; the deposit rises steeply with a longer dose of Al(CH3)3, to several layers", "625 to 650 °C": "self-limited growth, off the film's composition; a dose converts or removes nearly all of the main solid within reach, so the amounts may depend on that assumed depth"}}, "one_simulated_cycle": {"about": "Only the largest amounts are given.", "doses": [{"dose": "Rh(acac)(CO)2", "gases_given_off_less_taken_up": {"CO(g)": 7.1, "CH3CCC(CH3)O(g)": 2.7, "H2(g)": 1.6, "C2H2(g)": 0.077, "HCHO(g)": 0.034}, "left_after_its_purge": {"O*": 9.9, "Al(CH3)*": 2.1, "Al(acac)*": 1.7, "Al*": 1.2}, "change_in_solids": {"RhAl(s)": 3.3, "Rh(s)": 0.22, "Rh2Al5(s)": -0.024}}, {"dose": "Al(CH3)3", "gases_given_off_less_taken_up": {"H2(g)": 9.4, "C2H2(g)": 4.5, "Al(CH3)3(g)": -4.4, "CH4(g)": 0.94, "Al(acac)(CH3)2(g)": 0.58, "CO(g)": 0.36, "HCHO(g)": 0.33}, "left_after_its_purge": {"O*": 9.2, "Al*": 3.9, "Al(CH3)*": 3.4, "Al(acac)*": 1.2}, "change_in_solids": {"Rh(s)": -0.22, "RhAl(s)": 0.16, "Rh2Al5(s)": 0.029}}, {"dose": "H2", "gases_given_off_less_taken_up": {"H2(g)": -2.1, "H2O(g)": 1.8, "CH4(g)": 0.48, "AlH2(acac)(g)": 0.0096}, "left_after_its_purge": {"O*": 7.3, "Al*": 4.4, "Al(acac)*": 1.2}, "change_in_solids": {}}]}, "simulated_window_up_to_400_°C": {"rev-vdW-DF2": "none", "r²SCAN+rVV10": "none", "optB88-vdW": "none", "RPBE": "none", "agreement": "No functional has one.", "rev-vdW-DF2, if every adsorbate crowds every other": "none", "self-limited growth, without the window's other conditions": {"rev-vdW-DF2": "125 to 275 and 400 °C", "r²SCAN+rVV10": "175 to 325 °C", "optB88-vdW": "175 to 300 °C", "RPBE": "350 to 375 °C"}}}